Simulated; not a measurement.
{"reaction": "RhCl(PF3)2 + NH3 → Rh(NH2)(PF3)2 + HCl", "what": "Exchange of Cl in chlorobis(trifluorophosphine)rhodium with NH3, in the gas", "ligands": {"PF3": "trifluorophosphine", "NH2": "amido"}, "about": "Each species is calculated as one uncharged molecule in vacuum, in its lowest form found, whatever its form in a real solid, liquid or vapour. Molecules are chosen to fill series, and some have never been made.", "series": ["Exchange of Cl in RhCl(PF3)2 with a co-reactant, in the gas"], "method": {"program": "The DFT code, in Gaussian basis sets, with all electrons and scalar relativity (X2C).", "structures": "Shapes, conformers and spins were searched with the learned potential OrbMol-v2. The lowest few of each spin were then relaxed in PBE0-D3(BJ), which also gave the harmonic vibrations. That used x2c-TZVPPall on C and H, and the energies' basis on other atoms.", "energies": "Single points on those structures, each with a search for lower electronic states, in x2c-TZVPPall (quadruple zeta from K on) with added diffuse functions, and with no counterpoise correction. Open shells are unrestricted, and so is a singlet where that lowers it. Each species has the spin that is lowest in ωB97M-V, which is the main method. ωB97M(2) is a double hybrid. Its second-order term can fail badly for a partly filled d shell, above all in the first row.", "CCSD(T)": "On restricted Hartree–Fock orbitals, in x2c-TZVPPall, plus MP2's change on going to x2c-QZVPPall with added diffuse functions. Hf to Hg instead have cc-pwCVTZ-PP and cc-pwCVQZ-PP, with core potentials. The valence is correlated, with any shells just under it, and the rest is frozen. It isn't extrapolated to a complete basis.", "thermal_terms": "An ideal gas at 1 bar, of rigid rotors with PBE0-D3(BJ)'s unscaled harmonic vibrations. The entropy of modes under about 100 cm⁻¹ is damped by Grimme's formula. Only one conformer counts, so entropies and free energies of floppy molecules are rough. All the methods share these terms, and the spin–orbit shift.", "charges_and_bond_orders": "Intrinsic charges and spin populations come from the DFT code's own form of intrinsic atomic orbitals, and bond orders are Wiberg–Mayer indices in similar orbitals.", "spin_orbit_coupling": "Its shift is that of self-consistent two-component PBE0, in a triple-zeta basis with spin–orbit core potentials on heavy atoms. A light degenerate radical has its first-order lowering instead, and a free F, Cl or Br atom has its hydride's shift plus that lowering (an atom's from the DFT code's built-in PBE atom)."}, "check_against_measurements": "This reaction counts as unchecked, as the check had too few cases like it. On 30 measured exchange enthalpies (nearly all the mean, per ligand, of replacing all of a centre's halides, methyls or hydrides with HF or water), ωB97M-V is off by a mean of 5 kJ/mol (11%), and passes the marks that were set beforehand.", "check_of_the_search": "Of 139 random reactions that were searched again, with 2.5 times the effort and other random starts, 0 of 263 species and 2 of 32 saddles came out over 4 kJ/mol lower. The largest fall in a barrier was 41 kJ/mol (13%). The reaction enthalpies moved by a mean of 0.1 kJ/mol (0.04%). That leaves out 1 whose repeat hadn't ended.", "products_less_reactants": {"enthalpy_at_298_K_kJ_per_mol": {"ωB97M-V": 89.9, "PBE0-D3(BJ)": 85.6, "r²SCAN-D4": 81.8, "ωB97M(2)": 81.6, "CCSD(T)": 78.2}, "agreement": "The 5 values agree on its sign. They span 12 kJ/mol, or 13% of ωB97M-V's.", "its_parts_kJ_per_mol": {"ωB97M-V electronic energy": 99.3, "spin–orbit shift": 0.0, "PBE0-D3(BJ) zero-point energy": -8.9, "heating to 298 K": -0.5}, "PBE0-D3(BJ)_entropy_at_298_K_J_per_mol_K": -9, "ωB97M-V_Gibbs_energy_at_1_bar_kJ_per_mol": {"298 K": 92, "500 K": 93, "700 K": 94}, "D3(BJ)_dispersion's_part_of_PBE0's_value_kJ_per_mol": 0.8}, "barrier": {"path": "One step, in the reactant's spin, in which one molecule of the co-reactant binds to the centre, and passes a hydrogen to the leaving ligand's donor atom. No other mechanism was searched, and one may be faster. Any complex of the two reactants isn't calculated here. Where a Lewis acid meets a base such as NH3 or H2O, the barrier from their complex can be higher by 100 kJ/mol or more.", "no_result": "The search ended on a saddle point, at 64 kJ/mol from the separate reactants in ωB97M-V's enthalpy, but there the moving hydrogen is 3.9 Å from the N that it leaves or joins, with almost no bond to it. So that is the top of a whole molecule's turning or parting, and isn't taken as this step's barrier. The transfer itself may have no saddle, or one that was missed."}, "species": [{"species": "RhCl(PF3)2", "name": "chlorobis(trifluorophosphine)rhodium", "formula": "ClF6P2Rh", "spin": "singlet", "spins_tried": ["singlet", "triplet"], "starts_relaxed": {"by the learned potential": 22, "by DFT, until clearly higher": 5}, "in_PBE0-D3(BJ)": {"bonds_to_the_centre": [{"ligand": "Cl", "count": 1, "distances_Å": {"Rh–Cl": 2.232}, "bond_order": 0.53, "relaxed_force_constant_N_per_m": 220, "ligand's_intrinsic_charge_e": -0.52}, {"ligand": "PF3", "count": 1, "distances_Å": {"Rh–P": 2.078}, "bond_order": 1.05, "relaxed_force_constant_N_per_m": 330, "ligand's_intrinsic_charge_e": 0.33}, {"ligand": "PF3", "count": 1, "distances_Å": {"Rh–P": 2.137}, "bond_order": 0.85, "relaxed_force_constant_N_per_m": 255, "ligand's_intrinsic_charge_e": 0.17}], "angles_degrees": {"Cl–Rh–P": [103, 167], "P–Rh–P": [90]}, "centre's_charge_e": {"intrinsic": 0.02, "Bader": 0.12}, "dipole_moment_D": 2.61, "highest_filled_level_eV": -7.64, "orbital_gap_eV": 4.22, "zero_point_energy_kJ_per_mol": 61.2, "entropy_at_298_K_J_per_mol_K": 471, "strongest_harmonic_infrared_bands_[cm⁻¹,km/mol]": [[526, 139], [879, 335], [906, 288], [923, 203], [950, 587]], "atoms_Å": "Rh 0.000 0.000 0.000; Cl 1.912 0.069 1.149; F -2.802 0.098 1.449; P -1.390 0.734 1.360; F -1.816 2.218 1.246; F -1.007 0.699 2.853; F -2.513 0.942 -1.799; P -1.544 -0.226 -1.460; F -1.041 -0.548 -2.898; F -2.605 -1.353 -1.327"}}, {"species": "NH3", "name": "ammonia", "formula": "H3N", "smiles": "N", "spin": "singlet"}, {"species": "Rh(NH2)(PF3)2", "name": "amidobis(trifluorophosphine)rhodium", "formula": "H2F6NP2Rh", "spin": "singlet", "spins_tried": ["singlet", "triplet"], "starts_relaxed": {"by the learned potential": 30, "by DFT, until clearly higher": 5}, "in_PBE0-D3(BJ)": {"bonds_to_the_centre": [{"ligand": "NH2", "count": 1, "distances_Å": {"Rh–N": 1.91}, "bond_order": 0.76, "relaxed_force_constant_N_per_m": 332, "ligand's_intrinsic_charge_e": -0.35}, {"ligand": "PF3", "count": 1, "distances_Å": {"Rh–P": 2.084}, "bond_order": 1.0, "relaxed_force_constant_N_per_m": 321, "ligand's_intrinsic_charge_e": 0.2}, {"ligand": "PF3", "count": 1, "distances_Å": {"Rh–P": 2.151}, "bond_order": 0.82, "relaxed_force_constant_N_per_m": 221, "ligand's_intrinsic_charge_e": 0.11}], "angles_degrees": {"N–Rh–P": [115, 155], "P–Rh–P": [90]}, "centre's_charge_e": {"intrinsic": 0.04, "Bader": 0.15}, "dipole_moment_D": 1.57, "highest_filled_level_eV": -6.99, "orbital_gap_eV": 4.5, "zero_point_energy_kJ_per_mol": 125.0, "entropy_at_298_K_J_per_mol_K": 468, "strongest_harmonic_infrared_bands_[cm⁻¹,km/mol]": [[525, 144], [868, 350], [885, 321], [904, 348], [941, 464]], "atoms_Å": "Rh 0.000 0.000 0.000; N 0.296 -1.816 0.513; H 1.217 -2.199 0.686; H -0.372 -2.356 1.048; F 0.583 0.862 2.946; P 0.210 1.397 1.532; F 1.288 2.516 1.434; F -0.994 2.292 1.952; F -1.719 2.497 -1.146; P -0.468 1.594 -1.367; F 0.566 2.722 -1.665; F -0.763 1.180 -2.844"}}, {"species": "HCl", "name": "hydrogen chloride", "formula": "HCl", "smiles": "Cl", "spin": "singlet"}], "run_times": ["search over shapes, conformers and spins, with the learned potential OrbMol-v2, 4 runs (2 to 12 atoms): 9 to 59 s each on 4 vCPUs (AMD EPYC).", "PBE0-D3(BJ) relaxations and vibrations, in the DFT code, 2 runs (10 to 12 atoms): 603 to 779 s each on 8 vCPUs (AMD EPYC).", "single points in four functionals, with PBE0's charges and bond orders, in the DFT code, 4 runs (10 to 14 atoms): 208 to 264 s each on 8 vCPUs (AMD EPYC, Intel Xeon).", "PBE0-D3(BJ) relaxations and vibrations, in the DFT code, 2 runs (2 to 4 atoms): 4 to 7 s each on 4 vCPUs (AMD EPYC).", "single points in four functionals, with PBE0's charges and bond orders, in the DFT code, 3 runs (2 to 4 atoms): 7 to 15 s each on 4 vCPUs (AMD EPYC).", "PBE0 single points without and with spin–orbit coupling, in the DFT code, 6 runs (2 to 12 atoms): 3 to 32 s each on 4 vCPUs (AMD EPYC).", "CCSD(T) in a triple-zeta basis, and MP2 in a quadruple-zeta one, in the DFT code, 3 runs (10 to 12 atoms): 421 to 555 s each on 16 vCPUs (AMD EPYC).", "CCSD(T) in a triple-zeta basis, and MP2 in a quadruple-zeta one, in the DFT code, 3 runs (2 to 4 atoms): 3 to 4 s each on 4 vCPUs (AMD EPYC).", "search for the saddle point, with the learned potential OrbMol-v2 (14 atoms): 266 s on 4 vCPUs (AMD EPYC).", "PBE0-D3(BJ) saddle search and vibrations, in the DFT code (14 atoms): 497 s on 8 vCPUs (AMD EPYC).", "ωB97M-V saddle search, relaxations and vibrations, in the DFT code (10 atoms): 728 s on 16 vCPUs (AMD EPYC).", "PBE0 single points without and with spin–orbit coupling, in the DFT code (14 atoms): 35 s on 8 vCPUs (AMD EPYC).", "CCSD(T) in a triple-zeta basis, and MP2 in a quadruple-zeta one, in the DFT code (14 atoms): 29 s on one H200."]}